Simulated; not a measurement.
{"formula": "YCo9Si4", "space_group": "I4/mcm", "property": "electric field gradients and quadrupole couplings", "method": {"name": "r²SCAN", "program": "dft", "known_error": "In our tests on 74 crystals, none a known magnet or with a U, 83 quadrupole couplings lay typically 10% from the measured ones, but small ones can be far off, and in four salts with nearly degenerate d orbitals Fe's Mössbauer splittings were mostly 1.6 to 3 times too large."}, "notes": ["The gradients are for atoms at rest. Vzz is the tensor's principal value of largest size. A coupling is the size of eQVzz/h, for the isotope's tabulated quadrupole moment Q (Stone, IAEA, INDC(NDS)-0833, 2021). A site's number counts its element's sites in the structure's order.", "The gradients are those of the magnetic state, whose order, uneven filling of the orbitals or slight distortion can give a site a gradient or an asymmetry that the structure's symmetry forbids. Where it makes a site's atoms differ, the largest is given. An NQR line leaves out the hyperfine field of that order, which would split it.", "The remaining notes are on the crystal's structure and ground state.", "r²SCAN puts the magnetic metals Cr, Fe and Co too low in energy beside many of their compounds, so one that has been made can seem unstable, most of all where that element is among its competing phases.", "r²SCAN can give a metal moments that are too large, or that the real one lacks, and can choose the wrong order."], "caution": "Some of these results are doubtful; see the notes after them.", "structure": {"cell": {"a": 7.645, "c": 11.542}, "sites": [["Y", "4a", 0, 0, 0.25], ["Co", "4d", 0, 0.5, 0], ["Co", "16k", 0.0685, 0.196, 0], ["Co", "16l", 0.1297, 0.6297, 0.3194], ["Si", "16l", 0.1672, 0.6672, 0.1247]], "relaxed_in": "r²SCAN", "starting_structure": "a calculated one from the Materials Project"}, "values": {"sites": {"Y": {"Vzz_1e21_V_per_m2": 2.99, "asymmetry": 0.0}, "Co1": {"Vzz_1e21_V_per_m2": -5.04, "asymmetry": 0.14, "Vzz_axis": "at right angles to c", "isotope": "59Co", "quadrupole_coupling_size_MHz": 51.1, "highest_NQR_line_MHz": 10.9}, "Co2": {"Vzz_1e21_V_per_m2": -2.99, "asymmetry": 0.26, "Vzz_axis": "at right angles to c", "isotope": "59Co", "quadrupole_coupling_size_MHz": 30.4, "highest_NQR_line_MHz": 6.47}, "Co3": {"Vzz_1e21_V_per_m2": 5.13, "asymmetry": 0.01, "Vzz_axis": "at 66° to its shortest bond (to Si)", "isotope": "59Co", "quadrupole_coupling_size_MHz": 52.1, "highest_NQR_line_MHz": 11.2}, "Si": {"Vzz_1e21_V_per_m2": -2.09, "asymmetry": 0.76}}}, "ground_state": {"method": "r²SCAN", "program": "dft", "energy_above_hull_meV_per_atom": 9, "magnetic_order": "ferromagnetic"}, "notes_on_the_results": {"notes": ["By Löwdin's projections, Co1's d orbitals hold 7.92 electrons, and dxy + dx²−y² − (dxz + dyz)/2 − dz² is −0.27, with z along the axis of Vzz; Co2's d orbitals hold 7.80 electrons, and dxy + dx²−y² − (dxz + dyz)/2 − dz² is −0.02, with z along the axis of Vzz; Co3's d orbitals hold 7.97 electrons, and dxy + dx²−y² − (dxz + dyz)/2 − dz² is +0.11, with z along the axis of Vzz. These counts move charge from anions to cations, so they compare only between sites with like neighbours, and to about 0.03 electron. A positive imbalance makes Vzz more positive, but uneven p orbitals, which aren't counted, often outweigh it.", "At Y and Si, a coarser mesh of k-points may change the gradient by up to a quarter, or by 0.04 × 10²¹ V/m² where it is small."]}, "run_times": {"this_property": ["r²SCAN single point with electric field gradients, 2 runs (28 atoms, spin-polarised): 63 s (200 k-points) and 79 s (7×7×7 k-mesh) on 16 vCPUs (AMD EPYC).", "r²SCAN single point (28 atoms, 400 k-points, spin-polarised): 2.9 min on 16 vCPUs (AMD EPYC).", "Together these used 85 vCPU-minutes."]}}